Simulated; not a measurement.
{"step": "AlH2(Cp)* → AlH2* + (Cp)*", "abbreviations": {"Cp": "cyclopentadienyl, C5H5"}, "face": "η₂-CuAl(001)", "about": "Part of a network of reactions for the thermal atomic layer deposition of CuAl on itself. The slab was cut from the crystal at rev-vdW-DF2's lattice (a = 12.064, b = 4.085, c = 6.914 Å), and is 11.3 Å thick, with its lowest 70% of atoms held and Al and Cu outermost. That cell is monoclinic, with β = 124.9°. In rev-vdW-DF2 it had the lowest surface energy of 43 endings of 6 low-index faces that aren't polar, each in its smallest cell, at chemical potentials midway between those of the film's equilibria with its two neighbouring solids. In rev-vdW-DF2's tests of this slab with Cl, CO and an adatom, a finer k-mesh than the energies' moved an energy of adsorption by up to 0.02 eV (1.6%), a wider cell (where the site was the same) by 0.01 eV (1.1%), and more held layers by 0.05 eV (3.6%), where the percentages are of those energies' mean size. The film is taken to be this form of the crystal, though it may grow in another, or be amorphous.", "method": "Plane-wave PAW DFT in our DFT code. rev-vdW-DF2 made the structures and vibrations, from starts that learned potentials proposed, and r²SCAN+rVV10, optB88-vdW and RPBE are single points on those structures. optB88-vdW is close kin to rev-vdW-DF2, so their agreement shows little, and RPBE has no dispersion, so it binds large fragments too weakly. A star marks what is adsorbed. Each fragment is alone in its cell on a clean face, where a film that grows is crowded and rough. Energies are electronic, with no zero-point energy unless they say so. The slab is Al60Cu55, with its lowest 80 atoms held, in a cell of 1.23 nm² by 30 Å, with a dipole correction. Its k-mesh is 2×2 shifted for structures and 3×3 shifted for energies, which are extrapolated from a Gaussian smearing of 0.2 eV. Each energy had a search for lower electronic states. rev-vdW-DF2's also tested for a magnet, and the other methods have spin only where it found one. Wavenumbers are with the slab held still, so by the reduced mass the stretch of a bond to one of its atoms is too low, by up to about half where that atom is much the lighter. Reactants and products are each at their lowest found, and apart, from runs that aren't among those timed here. Free molecules and solids were relaxed in rev-vdW-DF2 too, in cells and meshes of their own, and each method has one cutoff for them and the slab. Atoms count as bonded within 1.22 times the sum of their covalent radii plus 0.1 Å, and hollows of different stacking aren't told apart.", "search": "The learned potential PET-MAD began 32 scans, and refined the lowest, which it also tried at 24 other places. Another learned potential climbed from 32 copies of the lowest tops. DFT tried 2 of the lowest paths, and a lower one may exist. Moves between sites and conformers are taken to be faster than the step. One calculator jumped between all these structures, which is the likely cause of any warning on its trajectory's energy.", "known_errors": ["Against 15 barriers of small molecules on Ru, Rh, Ir and NiAl, derived from measurements (three are those of functionals that match molecular beams, one of them RPBE), the mean absolute error was 0.41 eV (46% of the mean size) in rev-vdW-DF2, 0.50 (55%) in r²SCAN+rVV10, 0.35 (39%) in optB88-vdW and 0.16 (18%) in RPBE. On average rev-vdW-DF2 put the 7 from the gas 0.56 eV (77%) too low, the 5 splittings on the surface 0.29 eV (31%) too low and the 3 recombinations 0.28 eV (22%) too high. In rev-vdW-DF2, 29 differences between them of over 0.2 eV (0.87 on average) were 58% off, and 86% had the right sign. So rev-vdW-DF2 missed our pass mark (0.2 eV and 25%, with differences under 50% off and 85% right in sign). RPBE met it. Trends between faces are barely tested. No measured case had a halogen, a precursor or a large ligand, or was on Mo or a silicide.", "In all 26 whole reactions that were checked against tabulated enthalpies (of metal halides, carbonyls and RuO₄), all four methods put the way from the gaseous precursor to the film too far uphill, by a mean 1.6 to 1.9 eV a molecule (47% to 57% of the mean size). Their spread doesn't show this error, and how it's shared among the steps is unknown.", "A random 162 steps were searched again on PET-MAD alone, about three times as hard and from another seed. In rev-vdW-DF2 its top was over 0.1 eV lower (about 14% of a typical barrier) in 24, and that much higher in 11. Only 10 of the lower ones were converged saddles that lead to the products, and those were at most 0.5 eV lower.", "As a test of the program alone, VASP made r²SCAN+rVV10 single points on the same structures for 1099 steps of smaller fragments without spin. Its barriers differed from our DFT code's by a mean 0.004 eV (0.6% of their mean size), and by at most 0.03."], "outcome": "The top is a saddle that was converged on DFT's forces, with a negative curvature along its mode. DFT relaxations from its two sides gave the structures before and after it. Those could stop at 0.05 eV/Å, so either may be a shelf and no true minimum.", "top_above_the_reactants_eV": {"rev-vdW-DF2": 0.5, "r²SCAN+rVV10": 0.65, "optB88-vdW": 0.47, "RPBE": 0.64, "range": "0.18 eV, 32% of their mean size (0.18 eV without RPBE)"}, "top_above_the_free_molecule_eV": {"rev-vdW-DF2": -1.65, "r²SCAN+rVV10": -1.74, "optB88-vdW": -1.72, "RPBE": -0.66, "range": "1.08 eV, 75% of their mean size (0.09 eV without RPBE)", "signs": "agree"}, "reaction_energy_eV": {"rev-vdW-DF2": -0.14, "r²SCAN+rVV10": -0.03, "optB88-vdW": -0.15, "RPBE": 0.12, "range": "0.27 eV, 245% of their mean size (0.12 eV without RPBE)", "signs": "differ, but only by RPBE's"}, "rates": {"about": "By transition-state theory, at kT/h over the highest in free energy of the top and the two sides, with no tunnelling, diffusion or count of equivalent paths. Where two fragments meet, a constant is per site, and is to be multiplied by both coverages. The adsorbate's atoms vibrate harmonically on a rigid slab, with imaginary modes and those under 50 cm⁻¹ raised to that, which understates the entropy of what is loosely bound.", "°C": [200, 300, 400], "forward": {"rev-vdW-DF2_zero_point_change_to_the_top_eV": -0.05, "rev-vdW-DF2_prefactor_over_the_top_at_300_°C_per_s": "9.7e+11", "log10_rate_constant_per_s": {"rev-vdW-DF2": [7.2, 8.0, 8.6], "r²SCAN+rVV10": [5.6, 6.7, 7.5], "optB88-vdW": [7.5, 8.3, 8.8], "RPBE": [5.6, 6.8, 7.6], "range": [1.9, 1.6, 1.3], "range_without_RPBE": [1.9, 1.6, 1.3]}}, "backward": {"rev-vdW-DF2_zero_point_change_to_the_top_eV": -0.01, "rev-vdW-DF2_prefactor_over_the_top_at_300_°C_per_s": "1.7e+12", "log10_rate_constant_per_s": {"rev-vdW-DF2": [5.5, 6.7, 7.5], "r²SCAN+rVV10": [5.1, 6.4, 7.3], "optB88-vdW": [5.7, 6.8, 7.6], "RPBE": [6.8, 7.7, 8.4], "range": [1.7, 1.3, 1.1], "range_without_RPBE": [0.6, 0.4, 0.3]}}, "from_the_gas": {"about": "Of an ideal gas that is trapped at every collision, and then either leaves or takes this step, on 15 sites a nm².", "collisions_per_site_and_s_at_10_Pa": [8300.0, 7600.0, 7000.0], "log10_chance_per_collision": {"rev-vdW-DF2": [0.0, 0.0, 0.0], "r²SCAN+rVV10": [0.0, 0.0, 0.0], "optB88-vdW": [0.0, 0.0, 0.0], "RPBE": [0.0, -0.3, -0.8], "range": [0.0, 0.3, 0.8], "range_without_RPBE": [0.0, 0.0, 0.0]}}}, "in_rev-vdW-DF2": {"apart": {"AlH2(Cp)*": "Al to 3 Al and 2 Cu; H to 1 Al (×2)", "AlH2*": "Al to 3 Al and 2 Cu; H to 1 Al (×2)", "(Cp)*": "C to 1 Al"}, "along_the_path": {"before": {"eV_against_the_top_on_the_structures_mesh": -0.27, "parting_Al1–C2_Å": 2.07, "bonded": "Al to 3 Al and 1 Cu; H to 1 Al (×2)"}, "top": {"eV_against_the_top_on_the_structures_mesh": 0.0, "parting_Al1–C2_Å": 2.21, "bonded": "Al to 3 Al and 2 Cu; C to 1 Al; H to 1 Al (×2)"}, "after": {"eV_against_the_top_on_the_structures_mesh": -0.19, "parting_Al1–C2_Å": 3.42, "bonded": "Al to 3 Al and 2 Cu; C to 1 Al; H to 1 Al (×2)"}}, "at_the_top": {"bonds_to_the_slab_Å": {"Al1–Cu(s)": [2.52, 3.0], "Al1–Al(s)": [2.66, 2.67, 3.12], "C6–Al(s)": [2.49], "H12–Al(s)": [1.71], "H13–Al(s)": [1.81]}, "own_bonds_Å": {"Al1–C2": 2.21, "C2–C4": 1.45, "C4–C6": 1.4, "C6–C8": 1.45, "C2–C10": 1.46, "C8–C10": 1.38, "Al1–H12": 1.75, "Al1–H13": 1.79}, "bader_charge_e": -0.82, "bader_charges_e": {"Al1": 1.52, "C2": -0.44, "C4": -0.06, "C6": -0.27, "C8": -0.06, "C10": -0.05}, "work_function_eV": {"clean": 4.09, "with_it": 3.95}, "d_band_centre_of_the_bonded_atoms_when_clean_eV": -3.59, "largest_move_of_a_slab_atom_Å": 0.4, "wavenumbers_cm-1": "23 58 86 100 144 170 211 239 282 563 578 601 677 707 718 732 804 815 841 873 932 967 984 1026 1051 1094 1097 1197 1227 1297 1352 1388 1426 1456 3034 3050 3114 3124 3133", "structure_Å": "Al1 0.00 0.00 1.68; C2 -1.07 -0.97 3.35; H3 -0.21 -0.99 4.03; C4 -1.59 -2.20 2.80; H5 -1.01 -3.11 2.62; C6 -2.97 -2.06 2.59; H7 -3.66 -2.89 2.40; C8 -3.35 -0.75 3.09; H9 -4.36 -0.35 3.08; C10 -2.23 -0.12 3.57; H11 -2.20 0.89 3.99; H12 -1.25 1.22 1.49; H13 1.02 1.47 1.69; Cu(s) 0.31 0.36 -1.28; Al(s) 1.47 2.30 0.14; Cu(s) -0.79 -1.52 -0.17; Al(s) 1.73 -1.35 0.15; Al(s) -1.92 0.74 -0.01; Al(s) -3.24 -1.72 0.13"}}, "notes": ["No barrier was sought between the gas and its adsorbed state."], "doubts": ["Some of these results are doubtful; see the notes after them."], "notes_on_the_results": {"doubts": ["On a rigid slab the saddle has no imaginary mode, so its lowest one is left out of the rates."]}, "run_times": ["a search for a fragment's poses with the learned potential PET-MAD (128 atoms): 979 s on 16 vCPUs (AMD EPYC).", "a search for a step's saddles with the learned potential PET-MAD (128 atoms): 3,126 s on 16 vCPUs (AMD EPYC).", "rev-vdW-DF2 search for a saddle and its ends in our DFT code, with the learned potential PET-MAD choosing the steps (128 atoms): 3,079 s on 16 vCPUs (AMD EPYC).", "rev-vdW-DF2 relaxation of a slab in our DFT code (115 atoms): 109 s on 16 vCPUs (Intel Xeon).", "rev-vdW-DF2 single point on a slab in our DFT code, with a search for lower electronic states, 3 runs (115 to 128 atoms): 36 to 834 s each on 16 vCPUs (AMD EPYC, Intel Xeon).", "r²SCAN+rVV10 single point on a slab in our DFT code, with a search for lower electronic states, 2 runs (115 to 128 atoms): 228 to 290 s each on 16 vCPUs (AMD EPYC).", "optB88-vdW single point on a slab in our DFT code, with a search for lower electronic states, 2 runs (115 to 128 atoms): 73 to 135 s each on 16 vCPUs (AMD EPYC, Intel Xeon).", "RPBE single point on a slab in our DFT code, with a search for lower electronic states, 2 runs (115 to 128 atoms): 79 to 85 s each on 16 vCPUs (AMD EPYC).", "searches for saddles and their ends with a learned potential, and not DFT (128 atoms): 36 s on one shared H100.", "rev-vdW-DF2 force constants of an adsorbate by finite differences in our DFT code, 3 runs (128 atoms): 626 to 807 s each on 16 vCPUs (AMD EPYC)."]}